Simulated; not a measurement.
{"formula": "Y2Ru3Rh", "space_group": "R-3m", "property": "electric field gradients and quadrupole couplings", "method": {"name": "r²SCAN", "program": "dft", "known_error": "In our tests on 74 crystals, 83 quadrupole couplings of various elements lay typically 10% from the measured ones, and within 25% four times in five, though small ones can be far off."}, "notes": ["The gradients are for atoms at rest. Vzz is the tensor's principal value of largest size. A coupling is the size of eQVzz/h, for the isotope's tabulated quadrupole moment Q (Stone, IAEA, INDC(NDS)-0833, 2021)."], "caution": "Some of these results are doubtful; see the notes after them.", "values": {"sites": {"Y": {"Vzz_1e21_V_per_m2": -0.93, "asymmetry": 0.0}, "Ru": {"Vzz_1e21_V_per_m2": 3.49, "asymmetry": 0.59, "Vzz_axis": "at 45° to its shortest bond (to Ru)", "isotope": "101Ru", "quadrupole_coupling_size_MHz": 38.8, "highest_NQR_line_MHz": 11.0}, "Rh": {"Vzz_1e21_V_per_m2": -6.86, "asymmetry": 0.0}}}, "structure": {"cell": {"a": 5.196, "c": 13.575}, "sites": [["Y", "6c", 0, 0, 0.3782], ["Ru", "9d", 0.5, 0, 0.5], ["Rh", "3a", 0, 0, 0]], "relaxed_in": "r²SCAN", "starting_structure": "a calculated one from the Alexandria database"}, "ground_state": {"method": "r²SCAN", "program": "dft", "energy_above_hull_meV_per_atom": 26, "magnetic_order": "none"}, "notes_on_the_results": {"notes": ["By Löwdin's projections, Ru's d orbitals hold 7.30 electrons, and dxy + dx²−y² − (dxz + dyz)/2 − dz² is +0.11, with z along the axis of Vzz. These counts move charge from anions to cations, so they compare only between sites with like neighbours, and to about 0.03 electron. A positive imbalance makes Vzz more positive, but uneven p orbitals, which aren't counted, often outweigh it.", "At Y and Rh, a coarser mesh of k-points may change the gradient by up to a quarter, or by 0.04 × 10²¹ V/m² where it is small."]}, "run_times": {"this_property": ["r²SCAN single point with electric field gradients (6 atoms, 16×16×16 k-mesh): 15 s on 16 vCPUs (AMD EPYC).", "r²SCAN single point with electric field gradients (6 atoms, 12×12×12 k-mesh): 18 s on 4 vCPUs (AMD EPYC).", "r²SCAN single point (6 atoms, 1,024 k-points): 17 s on 4 vCPUs (AMD EPYC).", "Together these used 6.3 vCPU-minutes."]}}